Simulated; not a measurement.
{"formula": "CeYbCuTe3", "space_group": "Cmcm", "property": "electric field gradients and quadrupole couplings", "method": {"name": "r²SCAN+rVV10", "program": "dft", "known_error": "In our tests on 74 crystals, none a known magnet or with a U, 83 quadrupole couplings lay typically 10% from the measured ones, but small ones can be far off, and in four salts with nearly degenerate d orbitals Fe's Mössbauer splittings were mostly 1.6 to 3 times too large."}, "notes": ["The gradients are for atoms at rest. Vzz is the tensor's principal value of largest size. A coupling is the size of eQVzz/h, for the isotope's tabulated quadrupole moment Q (Stone, IAEA, INDC(NDS)-0833, 2021). A site's number counts its element's sites in the structure's order.", "Spin–orbit coupling is left out, which can move the gradients at and beside Ce, Yb and Te. In our tests it moved some heavy elements' by next to nothing, and Bi's in Bi₂Se₃ by over half.", "The gradients are those of the magnetic state, whose order, uneven filling of the orbitals or slight distortion can give a site a gradient or an asymmetry that the structure's symmetry forbids. Where it makes a site's atoms differ, the largest is given. An NQR line leaves out the hyperfine field of that order, which would split it.", "The remaining notes are on the crystal's structure and ground state.", "r²SCAN puts ytterbium's filled 4f states too high, so the real gap may be much wider than r²SCAN's.", "With spin–orbit coupling a gap in r²SCAN+rVV10 is usually too narrow, so it needn't be nearer the real one than the gap without.", "r²SCAN+rVV10 can choose the wrong magnetic order, or give one to a crystal that really has none."], "caution": "The crystal's structure or ground state is in some doubt; see the notes after the results.", "structure": {"cell": {"a": 4.275, "b": 13.997, "c": 11.718}, "sites": [["Ce", "4a", 0, 0, 0], ["Yb", "4c", 0, 0.2418, 0.25], ["Cu", "4c", 0, 0.5267, 0.25], ["Te", "4c", 0, 0.9123, 0.25], ["Te", "8f", 0, 0.3499, 0.5816]], "relaxed_in": "r²SCAN+rVV10", "starting_structure": "a calculated one from the Open Quantum Materials Database"}, "values": {"sites": {"Ce": {"Vzz_1e21_V_per_m2": null}, "Yb": {"Vzz_1e21_V_per_m2": null}, "Cu": {"Vzz_1e21_V_per_m2": -0.84, "asymmetry": 0.4, "Vzz_axis": "along c", "isotope": "63Cu", "quadrupole_coupling_size_MHz": 4.46, "highest_NQR_line_MHz": 2.29}, "Te1": {"Vzz_1e21_V_per_m2": -14.3, "asymmetry": 0.59}, "Te2": {"Vzz_1e21_V_per_m2": 14.4, "asymmetry": 0.03}}}, "ground_state": {"method": "r²SCAN+rVV10", "program": "dft", "energy_above_hull_meV_per_atom": 80, "magnetic_order": "antiferromagnetic", "kind_of_order_is_decided_in_this_method": false}, "notes_on_the_results": {"notes": ["In 10²¹ V/m², Vzz comes out as +1.47 (asymmetry 0.76) at Ce and −6.68 (asymmetry 0.01) at Yb. That isn't given as a value, since the f shell may be partly filled, and this calculation can't be relied on for which of its orbitals are filled.", "By Löwdin's projections, Cu's d orbitals hold 9.82 electrons, and dxy + dx²−y² − (dxz + dyz)/2 − dz² is +0.01, with z along the axis of Vzz. These counts move charge from anions to cations, so they compare only between sites with like neighbours, and to about 0.03 electron. A positive imbalance makes Vzz more positive, but uneven p orbitals, which aren't counted, often outweigh it.", "The remaining notes are on the crystal's structure and ground state.", "r²SCAN leaves the 4f electron of trivalent Ce at the Fermi level, which can make an insulator a metal. A partly filled 4f shell has several states in r²SCAN, and a calculation can end in one that is up to 0.1 eV per atom above the lowest. r²SCAN binds trivalent Yb too weakly, by about 0.6 eV for each Yb atom beyond its usual error, and divalent YbCl₂ by 0.4, in our tests against measurement.", "The magnetic order is undecided, since the states that were compared may fill their orbitals differently."]}, "run_times": {"this_property": ["r²SCAN+rVV10 single point with electric field gradients (24 atoms, 60 k-points, spin-polarised): 50 min on 16 vCPUs (Intel Xeon).", "r²SCAN+rVV10 single point (24 atoms, 60 k-points, spin-polarised): 47 min on 16 vCPUs (Intel Xeon).", "Together these used 26 vCPU-hours."]}}